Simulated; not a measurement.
{"formula": "C19H14ClCuN3O", "space_group": "P-1", "property": "magnetic ground state among collinear orders", "method": {"name": "r²SCAN+rVV10", "program": "dft", "known_error": "On insulators without a U in our tests, it told rightly whether a magnet has a net moment or is an antiferromagnet in 124 of 135, missed measured ordered moments by 0.4 μB on average, and gave an order to 9 of 22 that really have none. Its competing phases and elements may have used any of our builds. Put on one zero, their energies agreed within 0.13 meV per atom in nine of ten, but about one magnetic run in fifty ended in another state."}, "notes": ["The moments are spins alone, and a site's is that within a sphere whose radius is about 0.4 of its atom's shortest bond.", "A label such as N2 counts that element's sites, in the structure's order.", "r²SCAN binds monovalent Cu in oxides too weakly against divalent Cu and the metal, by about 0.1 eV for each Cu atom in our test against measurement. So it makes Cu₂O unstable against CuO and Cu, though the real one is stable. r²SCAN binds monovalent Cu in halides too weakly against divalent Cu and the metal, by 0.3 to 0.5 eV for each Cu atom in our tests against measurement. So it makes the real CuCl, CuBr and CuI unstable, and halides with less Cu too stable.", "Without a U, the gap in r²SCAN+rVV10 of a compound with moments on an open d shell can be several times too narrow."], "caution": "Some of these results are doubtful; see the notes after them.", "values": {"magnetic_order": "ferromagnetic", "kind_of_order_is_decided_in_this_method": false, "net_moment_μB_per_formula_unit": 1.0, "magnetisation_T": 0.029, "site_moments_μB": {"N2": 0.06, "N3": 0.08, "Cu": 0.61, "O": 0.05, "Cl": 0.06}, "list_of_orders": [{"order": "spins opposed in none of the Cu–Cu pairs at 3.22 Å, all at 7.06 Å and none at 9.36 Å", "energy_meV_per_magnetic_atom": -0.5}, {"order": "spins opposed in none of the Cu–Cu pairs at 3.22 Å, all at 7.06 Å and all at 9.36 Å", "energy_meV_per_magnetic_atom": -0.4}, {"order": "spins opposed in all of the Cu–Cu pairs at 3.22 Å, none at 7.06 Å and none at 9.36 Å", "energy_meV_per_magnetic_atom": -0.1}, {"order": "spins opposed in all of the Cu–Cu pairs at 3.22 Å, none at 7.06 Å and all at 9.36 Å", "energy_meV_per_magnetic_atom": -0.1}, {"order": "parallel spins", "energy_meV_per_magnetic_atom": 0}]}, "structure": {"cell": {"a": 7.057, "b": 10.104, "c": 12.268, "alpha": 101, "beta": 93.75, "gamma": 107.52}, "sites": [["N", "2i", 0.1263, 0.0499, 0.3375], ["N", "2i", 0.1596, 0.0209, 0.798], ["N", "2i", 0.2011, 0.1232, 0.266], ["H", "2i", 0.0587, 0.6622, 0.3647], ["H", "2i", 0.115, 0.4263, 0.1986], ["H", "2i", 0.11, 0.6257, 0.1076], ["H", "2i", 0.1017, 0.1316, 0.5593], ["H", "2i", 0.1529, 0.4683, 0.4268], ["H", "2i", 0.2066, 0.3317, 0.9387], ["H", "2i", 0.2007, 0.7306, 0.7587], ["H", "2i", 0.2346, 0.9136, 0.4625], ["H", "2i", 0.3801, 0.7529, 0.1942], ["H", "2i", 0.4138, 0.0817, 0.912], ["H", "2i", 0.4106, 0.5244, 0.5899], ["H", "2i", 0.4564, 0.2775, 0.6284], ["H", "2i", 0.4938, 0.969, 0.624], ["H", "2i", 0.474, 0.5059, 0.0992], ["Cu", "2i", 0.0391, 0.098, 0.1244], ["C", "2i", 0.0269, 0.4423, 0.8713], ["C", "2i", 0.0248, 0.5539, 0.8204], ["C", "2i", 0.0702, 0.0325, 0.7002], ["C", "2i", 0.1741, 0.687, 0.4352], ["C", "2i", 0.1751, 0.1254, 0.6375], ["C", "2i", 0.2063, 0.4186, 0.8988], ["C", "2i", 0.202, 0.6423, 0.7965], ["C", "2i", 0.2271, 0.5781, 0.47], ["C", "2i", 0.2716, 0.8278, 0.4905], ["C", "2i", 0.3515, 0.097, 0.834], ["C", "2i", 0.3727, 0.2051, 0.676], ["C", "2i", 0.3723, 0.6096, 0.5616], ["C", "2i", 0.386, 0.2165, 0.2807], ["C", "2i", 0.3843, 0.5091, 0.8779], ["C", "2i", 0.384, 0.6213, 0.8265], ["C", "2i", 0.4209, 0.2808, 0.1859], ["C", "2i", 0.419, 0.8595, 0.5808], ["C", "2i", 0.464, 0.1897, 0.7749], ["C", "2i", 0.4687, 0.7507, 0.6187], ["O", "2i", 0.2784, 0.2538, 0.1076], ["Cl", "2i", 0.1622, 0.8985, 0.0249]], "relaxed_in": "r²SCAN+rVV10", "starting_structure": "a measured one from the Crystallography Open Database"}, "ground_state": {"method": "r²SCAN+rVV10", "program": "dft", "energy_above_hull_meV_per_atom": 256}, "notes_on_the_results": {"notes": ["By their coarse meshes of k-points, the list's energies can be several meV off.", "The lowest orders that were compared lie within 1 meV per magnetic atom of each other, so in this method the crystal would order only below about 10 K, if at all, unless other pairs of spins couple more strongly.", "The magnetic order is undecided, since the lowest states are too close to rank with confidence. One of them has opposed spins and no net moment, and the values are for another.", "No state is clearly lower than this one, of those found from 17 collinear starts. The list's distances and energies, per Cu, are from rougher runs with fewer k-points, on the structure relaxed from parallel spins. With the full k-points, and relaxed only where that promised a gain, the best other state (spins opposed in none of the pairs at 3.22 Å, all at 7.06 Å and all at 9.36 Å) lies 0.5 meV per Cu lower. That is so slight that parallel spins are shown by convention. The gap depends on the order: in r²SCAN+rVV10 and on the same k-points, another state, with opposed spins and no net moment, has a gap that is 0.06 eV wider. The list leaves out further states, from −0.1 up."]}}